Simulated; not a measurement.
{"formula": "CsRbAu2Hg2", "space_group": "P-3m1", "property": "Bader charges", "method": {"name": "r²SCAN, with Bader's analysis of the density", "program": "our DFT code", "known_error": "In our tests on over 100 crystals, our DFT code's and VASP's mean charges of an element differed by 0.01 e in the median, and by about 0.3 e at most, in perchlorates, where our DFT code's match a calculation with all the electrons."}, "notes": ["A Bader charge is not an oxidation state: in a salt it's usually smaller, and in an alloy it also counts how the atoms share the space.", "Our own script averages the atoms' charges, and gives any maximum of the density on a bond between two like atoms of a non-metal or metalloid to those atoms.", "Electrons between the atoms, as in an electride, count as an atom's unless the density has a maximum there.", "The values leave out spin–orbit coupling."], "values": {"mean_charges_e": {"Cs": 0.74, "Rb": 0.76, "Au": -0.62, "Hg": -0.13}, "mean_basin_volumes_Å3": {"Cs": 37.9, "Rb": 27.0, "Au": 36.2, "Hg": 33.4}}, "structure": {"cell": {"a": 4.969, "c": 9.542}, "sites": [["Cs", "1a", 0, 0, 0], ["Rb", "1b", 0, 0, 0.5], ["Au", "2d", "1/3", "2/3", 0.2651], ["Hg", "2d", "1/3", "2/3", 0.7355]], "relaxed_in": "r²SCAN", "starting_structure": "a calculated one from the Alexandria database"}, "ground_state": {"method": "r²SCAN", "program": "our DFT code", "energy_above_hull_meV_per_atom": 9, "magnetic_order": "none"}, "run_times": {"this_property": ["Our DFT code, r²SCAN single point with Bader charges (6 atoms, 576 k-points): 25 s on 4 vCPUs (Intel Xeon)."]}}